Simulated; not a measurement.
{"formula": "Hf4CuN2", "space_group": "Cmcm", "property": "plasma frequency and Fermi velocity", "method": {"name": "r²SCAN", "program": "The DFT code and BoltzTraP2 26.3.1", "known_error": "In our tests on 28 metals, its plasma frequencies missed the measured ones by 13% in the median and were mostly too high, most of all in the magnets Fe and FeSn, at 1.7 and 2.6 times the measured."}, "notes": ["BoltzTraP2 interpolated the bands from 190 irreducible k-points. The sums over the Fermi surface are at 300 K, without spin–orbit coupling. The plasma frequency is Drude's, unscreened. All electrons are taken to have one mean free path λ, which isn't calculated. Correlations that make electrons heavier are left out."], "structure": {"cell": {"a": 3.277, "b": 10.913, "c": 11.453}, "sites": [["Hf", "4a", 0, 0, 0], ["Hf", "4c", 0, 0.4281, 0.25], ["Hf", "8f", 0, 0.2635, 0.6092], ["Cu", "4c", 0, 0.1156, 0.25], ["N", "8f", 0, 0.3669, 0.0609]], "relaxed_in": "r²SCAN", "starting_structure": "a calculated one from the Alexandria database"}, "values": {"plasma_frequency_eV": 3.42, "rms_fermi_velocity_1e5_m_per_s": 4.33, "resistivity_times_mean_free_path_1e-16_ohm_m2": 19.1, "lowest_plasma_frequency_eV": 2.71, "highest_plasma_frequency_eV": 4.1, "resistivity_times_mean_free_path_along_best_axis_1e-16_ohm_m2": 13.4, "resistivity_times_mean_free_path_along_worst_axis_1e-16_ohm_m2": 30.3}, "ground_state": {"method": "r²SCAN", "program": "dft", "energy_above_hull_meV_per_atom": 0, "magnetic_order": "none"}, "notes_on_the_results": {"notes": ["The plasma frequency is 4.10 eV along a, 3.31 along b and 2.71 along c, with a root mean square of 3.42. On their own k-mesh, these sums have 0.35 states per eV and atom at the Fermi level.", "The resistivity times λ is 13.4 × 10⁻¹⁶ Ω m² along a, 20.1 along b and 30.3 along c, with a harmonic mean of 19.1."]}, "run_times": {"this_property": ["r²SCAN single point with band energies, 3 runs (14 atoms, 240 k-points): from 20 s (bands at 190 k-points) to 37 s (bands at 320 k-points) on 16 vCPUs (AMD EPYC), summing to 79 s.", "BoltzTraP2, band interpolation and Boltzmann transport, 2 runs (14 atoms, 7 bands): 3 s (90 irreducible k-points) and 4 s (190 irreducible k-points) on 4 vCPUs (AMD EPYC).", "Together these used 22 vCPU-minutes."]}}